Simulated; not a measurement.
{"formula": "AlO(OH)", "space_group": "Pmn2_1", "property": "the elastic constants, and the bulk, shear and Young's moduli", "method": {"name": "small strains, starting from the crystal as relaxed in SCAN", "program": "VASP 6.6.1", "run_in": "SCAN", "as_run": ["VASP strained the relaxed crystal, in SCAN."], "in_general": "The cell is strained slightly along each independent direction, its atoms are relaxed, and the elastic constants are read from the stresses, in the ground state's own method and magnetic order. The moduli are Hill's means for a dense polycrystal at 0 K. They say how a perfect crystal gives at first, and nothing of when it yields or breaks. Our DFT code, VASP or ABINIT gives the forces and stresses, and our own scripts fit the constants to them. Outside our DFT code they also relax the atoms, and they correct VASP's stress for its cutoff."}, "notes": ["VASP strained the relaxed crystal, in SCAN."], "structure": {"cell": {"a": 2.827, "b": 4.212, "c": 4.702}, "sites": [["Al", "2a", 0, 0.2247, 0], ["O", "2a", 0, 0.0011, 0.3416], ["O", "2a", 0, 0.5002, 0.6458], ["H", "2a", 0, 0.3045, 0.517]], "relaxed_in": "SCAN", "starting_structure": "a measured one from the Crystallography Open Database"}, "values": {"bulk_modulus_in_GPa": 182, "shear_modulus_in_GPa": 153, "Young's_modulus_in_GPa": 358}, "notes_on_the_results": {"notes": ["Elastic constants in GPa (atoms relaxed under strains of about 1%, x along a and y in the plane of a and b): C₁₁ = 447, C₁₂ = 77.4, C₁₃ = 105, C₂₂ = 361, C₂₃ = 52.0, C₃₃ = 374, C₄₄ = 178, C₅₅ = 138, C₆₆ = 137.", "A polycrystal, by Hill's mean: bulk modulus 182 GPa, shear modulus 153 GPa, Young's modulus 358 GPa, Poisson's ratio 0.17."]}, "run_times": {"this_calculation": ["The learned potential PET-OMat, finite-difference Hessian to precondition DFT's relaxation, 7 runs (8 atoms): 9 to 14 s each on 4 vCPUs (AMD EPYC), summing to 88 s.", "VASP, SCAN relaxation in a fixed cell for the elastic constants, 6 runs (8 atoms, 320 k-points): from 69 s to 94 s (both of those: 4 steps) on 16 vCPUs, summing to 8.0 min.", "VASP, SCAN relaxation in a fixed cell for the elastic constants (8 atoms, 320 k-points, 3 steps): 90 s on 4 vCPUs (Intel Xeon).", "Together these used 2.3 vCPU-hours."]}}